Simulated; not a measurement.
{"formula": "FeAs4", "space_group": "C2/m", "property": "lattice thermal conductivity", "of": {"temperature_K": 600}, "method": {"name": "the phonons' Boltzmann equation with three-phonon, four-phonon and isotope scattering, and wave-like tunnelling between branches, on forces from r²SCAN", "program": "The DFT code, phono3py 4.13 and FourPhonon 1.3, with our own scripts for the force constants", "known_error": "In our test of r²SCAN near 300 K on 44 crystals that are bonded in three dimensions, it lay typically 13% above single crystals' measured values and 50% above polycrystals', and one in ten was off by a factor of 2."}, "notes": ["The conductivity is a mean over directions, for the perfect lattice as it is at 0 K, whether or not that survives to this temperature.", "The force constants were fitted to the forces in 218 randomly displaced supercells, without the long-range forces of Born charges, for which the crystal's gap in r²SCAN is too narrow.", "The strongest bonds set the cubic forces' share, which says little of a loosely held atom.", "The carriers' medians are weighted by the heat that each mode carries, and that of the free path needn't be the product of the other two. These medians follow whichever modes still carry the heat, so more scattering can raise them.", "Branches are counted from the lowest at each wavevector.", "The phonons' mesh has 3,094 wavevectors, and a listed mode's share of the heat is that of all its equivalent wavevectors together. The modes nearest Γ also stand for the longer waves that the mesh misses, so their shares, and those of the lowest frequencies, depend on the mesh.", "Tunnelling between branches is in the conductivity, and is left out of the shares of the heat and of the medians.", "The grains' walls are taken to scatter every phonon. The values by axis within one grain include tunnelling.", "An element's sites are numbered in the order in which the structure lists them.", "Wavevectors q are in the reciprocal axes of the conventional cell.", "The remaining notes are on the crystal's structure and ground state.", "r²SCAN puts the magnetic metals Cr, Fe and Co too low in energy beside many of their compounds, so one that has been made can seem unstable, most of all where that element is among its competing phases."], "caution": "The crystal's structure or ground state is in some doubt; see the notes after the results.", "values": {"conductivity_W_per_m_K": 12, "conductivity_by_axis_W_per_m_K": {"a": 12, "b": 13, "c": 9.6}, "isotopically_pure_conductivity_W_per_m_K": 12, "conductivity_in_100_nm_grains_W_per_m_K": 7.8, "conductivity_by_axis_within_one_100_nm_grain_W_per_m_K": {"a": 7.9, "b": 9.3, "c": 6.3}, "frequency_below_which_heat_is_carried_in_100_nm_grains_cm-1": {"50%": 105, "90%": 207}, "percent_of_heat_by_the_lowest_three_branches_in_100_nm_grains": 65, "lattice_thermal_diffusivity_mm2_per_s": 5.2, "isochoric_heat_capacity_MJ_per_m3_K": 2.24, "heat_carriers": {"median_free_path_nm": 31, "median_speed_km_per_s": 2.8, "median_lifetime_ps": 11, "percent_of_heat_capacity_that_carries_half_the_heat": 2.7}, "frequency_below_which_heat_is_carried_cm-1": {"50%": 88, "90%": 183}, "percent_of_heat_by_frequency_cm-1": {"0 to 25": 8, "25 to 50": 16, "50 to 75": 16, "75 to 100": 19, "100 to 125": 13, "125 to 150": 9, "150 to 175": 7, "175 to 200": 4, "200 to 225": 2, "225 to 250": 2, "over 250": 3}, "percent_of_heat_by_branch": {"1": 28, "2": 22, "3": 24, "4": 7, "5": 6, "6": 3, "7 to 15": 9}, "modes_that_carry_the_most_heat": [{"branch": 1, "at": "q = (1/7, 0, 0)", "equivalent_wavevectors": 2, "frequency_cm-1": 16, "speed_km_per_s": 3.2, "lifetime_ps": 390, "percent_of_heat": 1.7}, {"branch": 1, "at": "q = (0, 1/17, 0)", "equivalent_wavevectors": 2, "frequency_cm-1": 17, "speed_km_per_s": 3.2, "lifetime_ps": 280, "percent_of_heat": 1.4}, {"branch": 3, "at": "q = (1/7, 1/17, 0)", "equivalent_wavevectors": 4, "frequency_cm-1": 40, "speed_km_per_s": 5.6, "lifetime_ps": 51, "percent_of_heat": 1.3}, {"branch": 1, "at": "q = (1/7, 1/17, −1/13)", "equivalent_wavevectors": 4, "frequency_cm-1": 24, "speed_km_per_s": 3.1, "lifetime_ps": 150, "percent_of_heat": 1.1}, {"branch": 1, "at": "q = (0, 1/17, 1/13)", "equivalent_wavevectors": 4, "frequency_cm-1": 23, "speed_km_per_s": 3.0, "lifetime_ps": 150, "percent_of_heat": 1.1}, {"branch": 3, "at": "q = (0, 1/17, 0)", "equivalent_wavevectors": 2, "frequency_cm-1": 28, "speed_km_per_s": 5.4, "lifetime_ps": 74, "percent_of_heat": 1.1}, {"branch": 3, "at": "q = (0, 0, 1/13)", "equivalent_wavevectors": 2, "frequency_cm-1": 31, "speed_km_per_s": 5.7, "lifetime_ps": 59, "percent_of_heat": 0.9}, {"branch": 3, "at": "q = (1/7, 0, −1/13)", "equivalent_wavevectors": 2, "frequency_cm-1": 36, "speed_km_per_s": 5.9, "lifetime_ps": 50, "percent_of_heat": 0.9}], "heat_capacity_weighted_anharmonic_linewidth_percent_of_frequency": 0.74, "cubic_forces_at_classical_thermal_displacements_percent_of_harmonic": 18, "four_phonon_percent_of_heat_carrying_phonons_scattering": 8, "tunnelling_percent_of_conductivity": 1}, "structure": {"cell": {"a": 10.292, "b": 3.753, "c": 4.955, "beta": 108.92}, "sites": [["Fe", "2a", 0, 0, 0], ["As", "4i", 0.2209, 0, 0.323], ["As", "4i", 0.4419, 0, 0.2364]], "relaxed_in": "r²SCAN", "starting_structure": "a calculated one, made by putting other elements into a structure from the Materials Project or the Crystallography Open Database and relaxing it with the learned potential PET-OMat"}, "ground_state": {"method": "r²SCAN", "program": "dft", "energy_above_hull_meV_per_atom": 12, "magnetic_order": "none"}, "notes_on_the_results": {"notes": ["The conductivity would be 12% higher without four-phonon scattering, and 2% lower in the relaxation-time approximation.", "Our own correction for the longest sound waves, which phono3py's mesh samples poorly, gives 7% of the conductivity.", "By the fitted force constants, the lowest optical mode at Γ is 122 cm⁻¹, moving the atoms mostly along b, with 88% of its kinetic energy on As (58% on As1 and 30% on As2) and 12% on Fe; and the lowest mode of the waves that double the cell, at q = (1, 0, 1/2), is 78 cm⁻¹, moving the atoms mostly along b, with 88% of its kinetic energy on As (73% on As1 and 15% on As2) and 12% on Fe. A mode can be low because its atoms are heavy, so these shares needn't show which atom is held most loosely.", "A separate calculation of its harmonic spectrum, by frozen waves, found no imaginary mode at its own wavevectors.", "The remaining notes are on the crystal's structure and ground state.", "In r²SCAN, a gap as narrow as this crystal's is often half the real one, or less."]}, "run_times": {"this_property": ["Drawing of randomly displaced supercells: 1 s on 4 vCPUs (AMD EPYC).", "r²SCAN single point, 193 runs: from 18 s (25 atoms, 35 k-points) to 5.4 min (30 atoms, 36 k-points) on 4 vCPUs, summing to 3.7 h.", "r²SCAN single point, 29 runs: from 8 s to 33 s (both of those: 20 atoms, 48 k-points) on 16 vCPUs, summing to 7.7 min.", "phono3py and FourPhonon, phonon Boltzmann transport with three-phonon scattering and randomly sampled four-phonon processes, after a fit of force constants to given forces (5 atoms, 3,094 three-phonon q-points): 4.8 min on 16 vCPUs (AMD EPYC).", "Together these used 18 vCPU-hours."]}}